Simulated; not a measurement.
{"formula": "YPO4", "space_group": "I4_1/amd", "property": "point defect", "of": {"defect": "F on O's site"}, "method": {"name": "HSE06 supercell at one k-point, with the atoms held where r²SCAN left them after a search in PBEsol, and corrected for its size", "program": "VASP 6.6.1, with our DFT code for the band gap and the permittivities, and pydefect 0.10.1 for the correction", "known_error": "Twenty donors' levels were 0.13 eV from measured ones on average, but the eight deeper than 0.1 eV were 0.3 off and the worst 1.2."}, "notes": ["Charges from +1 to −1 were calculated, in a supercell of 72 atoms whose images lie 9.8 Å apart. There, at one mean-value k-point, away from Γ, VASP relaxed eleven defect structures with PBEsol, and then, with r²SCAN, the best at each charge that the defect held. A relaxation stops, often at its first step in the second functional, once it is predicted to gain under 4 meV more in the first or 8 meV in the second, and that gain is counted. One that runs out of steps may have up to 50 meV left. The size correction (after Kumagai and Oba) uses a static permittivity of 8.2 to 9.3 by axis.", "Only the nearest neighbours are listed, so longer bonds may be left out.", "The remaining notes are on the crystal's structure and ground state.", "The gap in r²SCAN is typically 20 to 30% too narrow, by our tests."], "caution": "Some of these results are doubtful; see the notes after them.", "structure": {"origin_choice": 2, "cell": {"a": 6.904, "c": 6.026}, "sites": [["Y", "4a", 0, 0.75, 0.125], ["P", "4b", 0, 0.25, 0.375], ["O", "16h", 0, 0.0754, 0.2157]], "relaxed_in": "r²SCAN", "starting_structure": "a measured one from the Crystallography Open Database"}, "values": {"host_band_gap_eV": 7.82, "stable_charges": [1, -1], "transition_levels": [{"charges": "+1/-1", "above_valence_band_eV": 4.77, "below_conduction_band_eV": 3.05}]}, "ground_state": {"method": "r²SCAN", "program": "our DFT code", "energy_above_hull_meV_per_atom": 0, "magnetic_order": "none"}, "notes_on_the_results": {"notes": ["VASP then ran HSE06 on three of the defect's structures and on the perfect cell, with the atoms held. Those are the states that were stable in r²SCAN or might become so, and the hybrid hasn't tested any other charge. The valence-band top is the perfect cell's highest level, moved by r²SCAN's step from its k-point to the true top, and the gap of 7.8 eV is HSE06's by our DFT code.", "As the Fermi level rises through the gap, the defect's charge goes from +1 to −1. (+1/−1) lies 4.77 eV above the valence-band top and 3.05 eV below the conduction-band bottom. It takes more than one electron at once (negative U), and there the charge 0 lies 0.43 eV higher.", "Counting from the valence-band top, the study from r²SCAN's energies, in the same gap, has (+1/−1) at 4.74 eV.", "At a charge of +1, it has 1 P at 1.64 Å, where O had 1 P at 1.54 Å and 1 Y at 2.31 Å (of which 1 Y is now 2.51 Å away). At a charge of −1, it has 2 Y at 2.15 to 2.20 Å and 1 O at 2.58 Å, where O had 1 P at 1.54 Å and 2 Y at 2.31 to 2.38 Å (of which 1 P is now 3.02 Å away), and lies 0.3 Å off the site, and one P atom has moved 1.2 Å away from the defect's site.", "HSE06 often makes so wide a gap too narrow, by a few tenths of an eV or, in the widest, by over 2 eV, so levels may lie further from one edge or both than is given, and one just inside the true gap may be missed.", "The remaining notes are on the crystal's structure and ground state.", "Learned potentials relaxed some other structures of this formula and put them higher, and DFT didn't calculate them, so one may still be lower."]}, "run_times": {"this_property": ["Our DFT code, r²SCAN single point (12 atoms, 4×4×4 k-mesh): 6 s on 4 vCPUs (AMD EPYC).", "Our DFT code, HSE06 single point with band energies (12 atoms, 32 k-points, bands at 3 k-points): 19 s on 16 vCPUs (AMD EPYC).", "Our DFT code, r²SCAN single point with band energies (12 atoms, 5×5×5 k-mesh, bands at 4 k-points): 7 s on 4 vCPUs (AMD EPYC).", "Our DFT code, r²SCAN DFPT Γ-point phonons, permittivity and Born charges with their ground state (12 atoms, 4×4×4 k-mesh, further k-points of its own for the field's response): 24 s on 16 vCPUs (Intel Xeon).", "pydefect, finite-size charge corrections, 12 runs: 2 to 3 s each on 4 vCPUs (AMD EPYC), summing to 33 s.", "Its runs, timed or not, include those on the perfect crystal, and the semilocal search for the defect's structures."]}}